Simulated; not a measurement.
{"material": "amorphous In₅₂Ga₄₈ oxide", "family": "amorphous oxide semiconductors", "design": {"base": "In", "second": "Ga", "second_percent": 48, "third": null, "third_percent": 0, "fourth": null, "fourth_percent": 0}, "nominal_atomic_percent": {"Ga": 19.2, "In": 20.8, "O": 60.0}, "method": "The learned potential PET-MAD-S 1.6 cooled 6 melts of about 100 atoms (starting temperature 3100 to 3500 K) at 68 to 78 K/ps, with its pressure corrected to DFT's, to 45% of their starting temperature, and then to 300 K in a few ps. r²SCAN+rVV10 then relaxed each glass's atoms and volume at 0 K. Springs kept the hot anions from pairing. So fast a quench leaves more disorder than a real glass has, and the composition may really crystallise or unmix. VASP then calculated the cells in r²SCAN+rVV10 at one k-point, without spin. A cell counts as relaxed if no force is over 0.15 eV/Å. A learned potential proposes how the ions follow a strain or a field, and directions in which it slides are pinned. That can leave one cell's modulus a fifth too high. The moduli are Voigt's averages, an upper bound. Neighbours are counted within 1.32 times the cation's usual distance to its three nearest anions, and their means are over the cations. The mean bond length averages each kind of bond's median. The formation energy is from the elements' crystals and molecules, whose runs had their own cutoff and k-meshes, with no correction. The electrons' responses are plain r²SCAN's. ε∞ is from our DFT code, by perturbation theory on a 3×3×3 mesh, with the cells as VASP had relaxed them. The ions' part of κ is VASP's, with Born charges from a finite field at one k-point. The spectrum is VASP's, of independent electrons on a 3×3×3 mesh, with the empty bands raised by HSE06's shift. Tauc's line is fitted where α is 30,000 to 200,000 per cm, and no gap is given where it ends well below the cells' lowest transitions. The index is at 633 nm, from our DFT code's ε∞, with that spectrum's dispersion.", "check_against_measurements": {"summary": "Against measurements on dense films and bulk glasses of oxides and oxynitrides, this method's mean error, and its root-mean-square error in a change, were: density 1% low and 5% (45 cases); Young's modulus 18% low and 21% (29 cases); index 1% high and 3% (34 cases); dielectric constant κ 3% low and 37% (76 cases); Tauc gap 13% low and 23% (31 cases, and 1 with no value). Over amorphous materials of all sorts, they were 1% high and 2% for 50 bond lengths, and 1% high and 13% for 53 coordination numbers. No formation energy or thermal conductivity was compared. Those cases had ε∞ from VASP's finite field at one k-point, so the index and κ with our DFT code's ε∞ haven't been compared with measurements.", "properties": {"density": {"bar": "met", "least_change_taken_as_resolved": "12%"}, "Young's modulus": {"bar": "missed, with an error in a change of 21% (23% among films), against a bar of 11% and 64% for predicting no change", "least_change_taken_as_resolved": "26%"}, "refractive index": {"bar": "missed, with an error in a change of 4.1% among films, against a bar of 3.5% and 19% for predicting no change", "least_change_taken_as_resolved": "7%"}, "dielectric constant κ": {"bar": "missed, with an error in a change of 37% (45% among films), against a bar of 15% and 90% for predicting no change", "least_change_taken_as_resolved": "57%"}, "mean bond length": {"bar": "missed, with an error in a change of 2.7% among films, against a bar of 2% and 22% for predicting no change", "least_change_taken_as_resolved": "4%"}, "mean coordination number": {"bar": "missed, with an error in a change of 13% (15% among films), against a bar of 10% and 69% for predicting no change", "least_change_taken_as_resolved": "17%"}}}, "density_g_per_cm3": {"mean": 6.179, "standard_error": 0.085, "cells": 5}, "youngs_modulus_gpa": {"mean": 112.239, "standard_error": 5.739, "cells": 5}, "refractive_index": {"mean": 2.055, "standard_error": 0.011, "cells": 3}, "static_dielectric_constant": {"mean": 14.348, "standard_error": 0.235, "cells": 3}, "mean_coordination": {"mean": 5.215, "standard_error": 0.092, "cells": 5}, "mean_bond_length_angstrom": {"mean": 2.05, "standard_error": 0.008, "cells": 5}, "formation_energy_ev_per_atom": {"mean": -1.888, "standard_error": 0.004, "cells": 5}, "reuss_lower_bound_on_youngs_modulus_gpa": 100.633, "neighbours": {"Ga": {"O": {"number": 4.667, "median_distance_angstrom": 1.905}}, "In": {"O": {"number": 5.721, "median_distance_angstrom": 2.158}}, "O": {"Ga": {"number": 1.493, "median_distance_angstrom": 1.905}, "In": {"number": 1.983, "median_distance_angstrom": 2.158}}}, "notes_on_the_results": {"remarks": ["Cell 3 gave no relaxation. The relaxation stalled.", "HSE06's highest filled and lowest empty levels at Γ, which may be a defect's, lie 2.57, 2.71, 2.60 eV apart in the cells. It puts the six levels on each side of the gap 1.12 eV further apart, on average, than r²SCAN does.", "No Tauc gap is given, since the fitted line ends below the cells' lowest transitions.", "The cells' own indices are 2.033, 2.060, 2.071, and those cells' mean density is 6.087 g/cm³."]}, "run_times": ["r²SCAN response to a field in our DFT code, 3 runs (100 atoms): 26 to 28 s each on one H100."]}